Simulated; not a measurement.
{"formula": "Sr2LaSb2", "space_group": "P-3m1", "property": "Mössbauer parameters", "of": {"nucleus": "121Sb"}, "method": {"name": "r²SCAN+rVV10", "program": "dft", "known_error": "In our tests its isomer shifts missed 16 measured ones by 0.5 mm/s on average, and its quadrupole couplings missed 83 measured ones of various elements, three of them Sb's, by 10% in the median."}, "notes": ["The parameters are for atoms at rest. Velocities are for the γ ray of 37.13 keV. The coupling is eQVzz, for the ground level's tabulated quadrupole moment Q of −543 mb (Stone, IAEA, INDC(NDS)-0833, 2021).", "The hyperfine field rests on the calculated magnetic order, leaves out its orbital and dipolar parts, and isn't given as a value. At Sb in Pd₂MnSb it was 15% too large (Phys. Rev. C 13, OSTI 7362589).", "The isomer shift is against InSb, from the density at the nucleus by a straight line that is fitted to the measured shifts of 16 sites. In our tests that line put InSb itself at +0.47 mm/s, and not at zero. How well it ranks similar crystals hasn't been tested.", "Spin–orbit coupling is left out, which can move the gradients at and beside Sb. In our tests it moved some heavy elements' by next to nothing, and Bi's in Bi₂Se₃ by over half.", "The gradients are those of the magnetic state, whose order, uneven filling of the orbitals or slight distortion can give a site a gradient or an asymmetry that the structure's symmetry forbids."], "caution": "The crystal's structure or ground state is in some doubt; see the notes after the results.", "structure": {"cell": {"a": 5.078, "c": 8.366}, "sites": [["La", "1a", 0, 0, 0], ["Sr", "2d", "1/3", "2/3", 0.3614], ["Sb", "2d", "1/3", "2/3", 0.7956]], "relaxed_in": "r²SCAN+rVV10", "starting_structure": "a guess, made by putting other elements into a known structure and scaling its cell"}, "values": {"sites": {"Sb": {"isomer_shift_mm_per_s": 1.28, "quadrupole_coupling_mm_per_s": -2.29, "Vzz_1e21_V_per_m2": 5.22, "asymmetry": 0, "Vzz_axis": "along c", "contact_hyperfine_field_T": null}}}, "ground_state": {"method": "r²SCAN+rVV10", "program": "dft", "energy_above_hull_meV_per_atom": 161, "magnetic_order": "ferromagnetic", "kind_of_order_is_decided_in_this_method": false}, "notes_on_the_results": {"notes": ["At Sb the calculation gives a contact hyperfine field of +1.8 T, counted as positive along the crystal's net spin moment.", "By Löwdin's projections, Sb's valence shell holds 1.50 s and 3.97 p electrons, of which the p orbital along the axis of Vzz holds 1.31 electrons, and the two across it 1.33 each on average. These counts move charge from anions to cations, so they compare only between sites with like neighbours, and to about 0.03 electron. In our tests an imbalance of under 0.2 electron followed the gradient poorly. In a few test crystals an s electron was worth about −19 mm/s of shift, and a p electron +1.", "The remaining notes are on the crystal's structure and ground state.", "DFT often gives a metal weak moments that the real one lacks, so this one's may not be real."]}, "run_times": {"this_property": ["r²SCAN+rVV10 single point with electric field gradients, 2 runs (5 atoms, spin-polarised): 34 s (1,352 k-points) and 52 s (2,560 k-points) on 16 vCPUs (AMD EPYC).", "r²SCAN+rVV10 single point (5 atoms, 576 k-points, spin-polarised): 22 s on 16 vCPUs (AMD EPYC).", "Together these used 29 vCPU-minutes."]}}